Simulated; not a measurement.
{"formula": "BaCO3", "space_group": "Pnma", "property": "point defect", "of": {"defect": "interstitial Cu"}, "method": {"name": "r²SCAN supercell at one k-point, searched from several starting structures in PBEsol, relaxed in VASP, given its energies by single points in our DFT code, corrected for its size, and set against HSE06's band edges", "program": "VASP 6.6.1 for the supercells' structures, with our DFT code for their energies, our DFT code for the band edges and the permittivity, our DFT code for the search for higher spins, and pydefect 0.10.1 for the correction", "known_error": "Twenty-nine levels of Ti to Cu, nearly all in tetrahedral semiconductors, were 0.2 eV from measured ones on average, but both in gaps of over 3.5 eV were 0.8 too high; formation energies were 0.5 eV off for Schottky and Frenkel pairs, nearly all in halides, and a like calculation of neutral oxygen vacancies was 0.8 eV off. All those tests but the oxygen vacancies' had VASP's energies for the supercells, and not our DFT code's. For those energies the cells weren't relaxed again in our DFT code, which would usually change the energies only slightly. A capture's relaxation and emission peak are more sensitive to that."}, "notes": ["Charges from +3 to −1 were calculated, in a supercell of 80 atoms whose images lie 11.0 Å apart. There, at one mean-value k-point, away from Γ, VASP relaxed twelve defect structures with PBEsol, and then, with r²SCAN, the best at each charge that the defect held. A relaxation stops, often at its first step in the second functional, once it is predicted to gain under 4 meV more in the first or 8 meV in the second, and that gain is counted. One that runs out of steps may have up to 50 meV left. The size correction (after Kumagai and Oba) uses a static permittivity of 6.9 to 7.8 by axis.", "Where Cu has a partly filled d or f shell, its levels are less sure, since r²SCAN misplaces such a shell.", "The remaining notes are on the crystal's structure and ground state.", "The gap in r²SCAN is typically 20 to 30% too narrow, by our tests."], "caution": "Some of these results are doubtful; see the notes after them.", "structure": {"cell": {"a": 6.396, "b": 5.332, "c": 8.948}, "sites": [["Ba", "4c", 0.2458, 0.25, 0.0838], ["C", "4c", 0.0823, 0.25, 0.7441], ["O", "4c", 0.0892, 0.25, 0.6001], ["O", "8d", 0.0825, 0.0406, 0.8163]], "relaxed_in": "r²SCAN", "starting_structure": "a measured one from the Crystallography Open Database"}, "values": {"host_band_gap_eV": 6.27, "stable_charges": [2, 1, -1], "further_charges_may_be_stable": true, "transition_levels": [{"charges": "+2/+1", "above_valence_band_eV": 1.04, "below_conduction_band_eV": 5.23}, {"charges": "+1/-1", "above_valence_band_eV": 4.58, "below_conduction_band_eV": 1.69}], "formation_energy_with_fermi_level_at_valence_band_top_eV": {"+2": -1.76, "+1": -0.72, "0": 4.04, "-1": 8.43}, "formation_energy_with_fermi_level_in_mid_gap_eV": 2.41, "growth_for_these_energies": {"favours_the_defect": "most", "chemical_potentials_from_elements_at_0_K_eV": {"Cu": 0.0}, "in_equilibrium_with": ["elemental Cu"]}, "unpaired_electrons": {"+2": 1, "+1": 0, "-1": 0}, "capture_of_a_carrier": {"charge_before": -1, "captures": "hole", "zero_phonon_line_eV": 4.39, "relaxation_energy_eV": 1.5, "mean_phonon_energy_meV": 48, "huang_rhys_factor": 31.0, "classical_barrier_to_nonradiative_capture_eV": 1.4, "emission_peak_if_radiative_eV": 2.9, "emission_width_at_300_K_eV": 0.74}}, "ground_state": {"method": "r²SCAN", "program": "our DFT code", "energy_above_hull_meV_per_atom": 0, "magnetic_order": "none"}, "notes_on_the_results": {"notes": ["Aligned by the mean electrostatic potential, HSE06's valence-band top lies 0.88 eV below r²SCAN's, and its conduction-band bottom 0.43 eV above r²SCAN's, whose gap is 4.96 eV with the supercell's settings. Unless it is said below, a deep level stays put while those edges move, so its depth changes by that edge's shift.", "The formation energies and levels are from single points in our DFT code with r²SCAN, at the same k-point, on the structures that VASP relaxed: the perfect cell's and the defect's at charges of +3, +2, +1, 0 and −1. The elements' energies are our DFT code's too, as the chemical potentials are. The structures, the spins, the orbitals that decide which states count and the relaxation that follows a capture are VASP's. So are r²SCAN's own gap and band edges above, and the energy by which the perfect crystal traps a carrier, which therefore compares only roughly with the energies here.", "The level (+1/−1) takes more than one electron at once (negative U), and there the charge 0 lies 0.18 eV higher.", "At a charge of +1, it has 2 O at 1.85 Å. At a charge of +2, with one unpaired electron and 61% of the atoms' spin on one Cu, it has 5 O at 1.98 to 2.30 Å. At a charge of −1, it has 3 O at 2.65 Å and 4 Ba at 2.97 to 3.13 Å, and 3 O atoms have moved 0.6 to 0.8 Å away from it.", "Where a closed shell's last filled and first empty orbitals lay close in energy and were at least partly localised, our DFT code relaxed it in r²SCAN both without spin and as a triplet. For the charge of +3, where they lay 0.11 eV apart, the triplet puts a hole into the valence band, and so isn't counted as a state of the defect; its total energy is 0.14 eV lower than the closed shell's. With the true, wider gap the defect might hold such a triplet, so the spin at +3 is unsure in r²SCAN. No state with opposed spins and no net moment was sought.", "At a charge of −1 the defect can capture a hole from the valence-band top, which frees 4.39 eV. The atoms then move, by 5.5 amu^½ Å in mass-weighted distance, and give 1.50 eV to phonons, so the emission peaks at 2.90 eV. Of that relaxation, 0.43 eV is the correction for the cell's size, mostly for the ions' polarisation beyond it. The motion and its forces are only those within the cell. By the forces that set off that motion, the phonons' mean energy is 48 meV, and so the Huang–Rhys factor is 31. That makes the band 0.63 eV wide at half its height in the cold, and 0.74 eV at 300 K. The two states' parabolas cross 1.4 eV up, which is the classical barrier to capture without light. Any error in HSE06's gap passes into these energies. This capture is at the level (0/−1), 4.39 eV above the valence-band top and 1.88 eV below the conduction-band bottom. That isn't among the levels above, since the state at a charge of 0 seems to miss being stable by 0.18 eV (which isn't settled) where it comes nearest. In that state, with one unpaired electron and 51% of the atoms' spin on one Cu, it has 3 O at 2.18 to 2.22 Å. Stiff modes rule the phonons' mean energy, so the Huang–Rhys factor is a lower bound. This isn't the light of a transition within Cu's own d or f shells, which wasn't calculated. The hole is taken from its band's edge, though by this method it first traps itself in this crystal, by 0.82 eV, which would lower the zero-phonon line by as much. In our tests in GaN, this method's emission peaks were 0.15 to 0.9 eV too low.", "This method gives each carrier all of its band edge's move from r²SCAN to HSE06, or none of it, though a carrier may really take a part. Carriers that several atoms near the defect share are given none, which may leave the calculated state too low at a charge of +3 and +2. So the energy at a charge of +3 turns on that, and isn't settled.", "These numbers aren't settled, and are only for information. With the Fermi level at the valence-band top, the formation energy came out at −1.42 eV at a charge of +3.", "With the Fermi level less than 0.88 eV above the valence-band top its energy is below zero, so it would form until it had pushed the Fermi level back.", "Each charge's spin was chosen at a k-point that splits degenerate levels, and in PBEsol unless another came close there or a triplet was run as above, so a higher one may be the true one. Only its likeliest places were calculated, so a lower one may have been missed. Only the nearest neighbours are listed, so longer bonds may be left out. HSE06 often makes so wide a gap too narrow, by a few tenths of an eV or, in the widest, by over 2 eV, so levels may lie further from one edge or both than is given, and one just inside the true gap may be missed. The edges' error also passes into the formation energies of charged states, and of those with a shallow or localised carrier."]}, "run_times": {"this_property": ["Our DFT code, r²SCAN single point, 7 runs: from 11 s (20 atoms, 36 k-points) to 55 s (81 atoms, 1 k-point, spin-polarised) on 4 vCPUs, summing to 4.0 min.", "Our DFT code, HSE06 single point (20 atoms, 24 k-points): 39 s on 16 vCPUs (AMD EPYC).", "Our DFT code, r²SCAN single point with band energies (20 atoms, 90 k-points, bands at 4 k-points): 13 s on 4 vCPUs (AMD EPYC).", "Our DFT code, r²SCAN DFPT Γ-point phonons, permittivity and Born charges with their ground state (20 atoms, 36 k-points, further k-points of its own for the field's response): 31 s on 16 vCPUs (AMD EPYC).", "pydefect, finite-size charge corrections, 16 runs: 2 to 3 s each on 4 vCPUs, summing to 36 s.", "Our DFT code, r²SCAN relaxation of a supercell's atoms, to compare its spins, 2 runs (81 atoms, 1 k-point): 2.0 min (3 steps) and 5.2 min (spin-polarised, 5 steps) on 4 vCPUs (Intel Xeon).", "Its runs, timed or not, include those on the perfect crystal, and any on an element, but not those behind its hull of competing phases."]}}